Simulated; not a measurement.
{"formula": "KClO2", "space_group": "Cmcm", "property": "Bader charges", "method": {"name": "r²SCAN, with Bader's analysis of the density", "program": "our DFT code", "known_error": "In our tests on over 100 crystals, our DFT code's and VASP's mean charges of an element differed by 0.01 e in the median, and by about 0.3 e at most, in perchlorates, where our DFT code's match a calculation with all the electrons."}, "notes": ["A Bader charge is not an oxidation state: in a salt it's usually smaller, and in an alloy it also counts how the atoms share the space.", "Our own script averages the atoms' charges, and gives any maximum of the density on a bond between two like atoms of a non-metal or metalloid to those atoms.", "The remaining notes are on the crystal's structure and ground state.", "The gap in r²SCAN is typically 20 to 30% too narrow, by our tests."], "values": {"mean_charges_e": {"K": 0.88, "Cl": 0.94, "O": -0.91}, "mean_basin_volumes_Å3": {"K": 19.7, "Cl": 19.2, "O": 16.2}}, "structure": {"cell": {"a": 6.148, "b": 6.329, "c": 7.337}, "sites": [["K", "4a", 0, 0, 0], ["Cl", "4c", 0, 0.4693, 0.25], ["O", "8g", 0.2071, 0.3231, 0.25]], "relaxed_in": "r²SCAN", "starting_structure": "a measured one from the Crystallography Open Database"}, "ground_state": {"method": "r²SCAN", "program": "our DFT code", "energy_above_hull_meV_per_atom": 362, "magnetic_order": "none"}, "run_times": {"this_property": ["Our DFT code, r²SCAN single point with Bader charges (8 atoms, 300 k-points): 10 s on 4 vCPUs (AMD EPYC)."]}}